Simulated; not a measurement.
{"formula": "Rb6Au2H3Br", "space_group": "C2/m", "property": "refractive index and optical absorption", "method": {"name": "r²SCAN+rVV10 by independent particles, moved to HSE06's gap, without excitons, local fields, phonons or spin–orbit coupling", "program": "dft", "known_error": "In our tests on 54 crystals with direct gaps over 1.2 eV, it missed the refractive index measured below the gap by 3% on average, while Abbe numbers were about a quarter too high, and absorption near the edge was often only half the measured."}, "notes": ["If p, d or f levels of Au form a band edge, spin–orbit coupling mixes them, which can brighten a weak or forbidden transition, though not one that parity forbids, and can shrink the spread between polarisations.", "The onsets share the error of HSE06's gap. In our tests on 150 semiconductors to which it gave 1 to 4 eV, HSE06 missed the measured gap by 0.3 eV on average, and was up to about 1 eV too narrow in ionic ones.", "The remaining notes are on the crystal's structure and ground state.", "In our tests on compounds of Rh, Ir, Pd, Pt or Au with oxygen or a halogen, the gap in r²SCAN+rVV10 was typically 30 to 50% narrower than HSE06's, which may itself be too wide."], "caution": "The crystal's structure or ground state is in some doubt; see the notes after the results.", "structure": {"cell": {"a": 19.953, "b": 4.616, "c": 8.807, "beta": 111.37}, "sites": [["Rb", "4i", 0.1501, 0, 0.1692], ["Rb", "4i", 0.1811, 0, 0.6302], ["Rb", "4i", 0.5095, 0, 0.7794], ["Au", "4i", 0.2961, 0, 0.053], ["H", "2a", 0, 0, 0], ["H", "4i", 0.3367, 0, 0.6159], ["Br", "2c", 0, 0, 0.5]], "relaxed_in": "r²SCAN+rVV10", "starting_structure": "a calculated one from the Alexandria database"}, "values": {"refractive_index_at_long_wavelengths": 2.09, "electronic_permittivity": 4.36, "refractive_index_at_589_nm": 2.76, "refractive_index_at_589_nm_by_polarisation": {"at 9° from c": 2.04, "nearly perpendicular to the bc plane": 2.33, "along b": 3.64}, "birefringence_at_long_wavelengths": 0.4, "birefringence_at_589_nm": 1.597, "abbe_number": null, "onset_of_direct_absorption_at_1_per_μm_eV": 2.17, "onset_above_band_gap_eV": 0.49, "onset_of_direct_absorption_at_10_per_μm_eV": 2.23, "direct_absorption_at_589_nm_per_μm": 0.23, "efficiency_of_an_ideal_solar_cell_0.5_μm_thick_by_direct_absorption_percent": 15.9}, "ground_state": {"method": "r²SCAN+rVV10", "program": "dft", "energy_above_hull_meV_per_atom": 30, "magnetic_order": "none"}, "notes_on_the_results": {"notes": ["Every transition is moved up by 0.16 eV, which makes the least direct gap 1.75 eV, as in HSE06. The band gap in HSE06 is 1.68 eV, and without phonons nothing is absorbed between the two.", "The transition across r²SCAN+rVV10's least direct gap, at Γ, is forbidden or nearly so: its Kane energy 2|p|²/m is under 0.01 eV. The first transition at that point whose mean Kane energy is 1 eV or more lies 1.34 eV higher.", "Direct absorption that is under 1 per μm, but can still matter in a thick piece, begins at the least direct gap of 1.75 eV.", "Some polarisation reaches 1 per μm at 2.16 eV, and at 2.86 eV all of them do, a spread of 0.69 eV. The first polarisation lies along b and the last at 9° from c, 90° apart.", "Up to 9 eV, the mean ε₂, smoothed by 0.1 eV, has 5 peaks, of which the lowest in energy and the most prominent are 5.6 at 2.4 eV, 5.8 at 3.2 eV, 2.8 at 4.4 eV and 3.0 at 5.3 eV.", "Light of 589 nm lies above the direct gap, so the index there is the real part of a complex one, which we haven't tested and which can change fast with the wavelength. The mean index doesn't rise from 656 nm to 486, where it is 2.45 and 1.95, so it has no Abbe number.", "Sunlight (AM1.5G) offers 23.0 mA/cm² above the band gap of 1.68 eV, of which a film 500 nm thick on a mirror, with no reflection at its front, absorbs 12.6 by direct transitions. With only the radiative loss of a perfect absorber with that gap, a film's efficiency would be 15.9%.", "The remaining notes are on the crystal's structure and ground state.", "The crystal's relaxation moved far from the starting structure."]}, "run_times": {"this_property": ["HSE06 single point with band energies (12 atoms, 36 k-points, bands at 3 k-points): 25 s on 16 vCPUs (Intel Xeon).", "r²SCAN+rVV10 single point with independent-particle optics (12 atoms, 48 k-points, 117 bands, k·p interpolation between the k-points): 76 s on 4 vCPUs (Intel Xeon).", "r²SCAN+rVV10 single point with independent-particle optics (12 atoms, 48 k-points, 1 k-point for the optics, 24 empty bands): 44 s on 4 vCPUs (Intel Xeon).", "Together these used 15 vCPU-minutes."]}}